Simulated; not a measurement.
{"formula": "RuB", "space_group": "P-6m2", "property": "surface energy and work function", "of": {"face": "(0 0 0 1)", "termination": "half a plane of B, with Ru at 1.42 Å beneath it as cut"}, "method": {"name": "r²SCAN on a slab", "program": "dft", "known_error": "In our r²SCAN tests, work functions were 0.2 eV too low on average and up to 0.7 (37 faces of 16 crystals), and five elements' mean surface energies within 21% of measurement; compounds' are untested."}, "notes": ["The surface stress is rough: in our test on one face of a metal, it went from 0.8 to 1.9 N/m with the mesh and the thickness.", "The cut leaves half of one plane on each side, and a face that ends in a whole plane can have very different values.", "The cut breaks 42.4 Ru–B (2.18 Å) and 14.1 Ru–Ru (2.84 Å) bonds per nm², for the two new faces together.", "The slab is bare and stoichiometric. A learned potential (PET-OMat) chose its cut and starting positions, from which r²SCAN relaxed it. A reconstruction may have been missed, and no other thickness was tried."], "structure": {"cell": {"a": 2.857, "c": 2.845}, "sites": [["Ru", "1a", 0, 0, 0], ["B", "1d", "1/3", "2/3", 0.5]], "relaxed_in": "r²SCAN", "starting_structure": "a calculated one from the Materials Cloud three-dimensional crystals database, as copied in the data set Massive Atomic Diversity", "slab": {"atoms": 24, "thickness_A": 17.1, "surface_cell": {"a": 2.86, "b": 4.95, "gamma": 90.0}}}, "values": {"surface_energy_J_per_m2": 3.94, "work_function_eV": 5.39, "tensile_surface_stress_averaged_over_directions_N_per_m": 0.9, "outer_atoms_move_out_from_slab_middle_A": {"B": -0.3}}, "ground_state": {"method": "r²SCAN", "program": "dft", "energy_above_hull_meV_per_atom": 0, "magnetic_order": "none"}, "notes_on_the_results": {"notes": ["Another cut of this face gives 4.09 J/m², as the mean of its two sides."]}, "run_times": {"this_property": ["The learned potential PET-OMat, screening and relaxations of candidate slabs, 4 runs (at most 112 atoms): from 18 s (1 face) to 1.8 min (12 faces) on 16 vCPUs (AMD EPYC), summing to 3.0 min.", "r²SCAN relaxation in a fixed cell, 5 runs (cell with vacuum): from 18 s (12 atoms, 169 k-points, 4 steps) to 3.5 min (32 atoms, 63 k-points, 7 steps) on 16 vCPUs, summing to 8.0 min.", "r²SCAN single point, 7 runs: from 5 s (2 atoms, 8,303 k-points) to 95 s (4 atoms, 4,900 k-points) on 4 vCPUs (AMD EPYC), summing to 5.2 min.", "r²SCAN single point, 3 runs (cell with vacuum): from 28 s (24 atoms, 209 k-points) to 1.8 min (32 atoms, 140 k-points) on 16 vCPUs, summing to 4.0 min.", "Together these used 4.4 vCPU-hours.", "These runs were for 5 cuts of its faces together."]}}